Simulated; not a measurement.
{"material": "amorphous B₀.₉Al₀.₁O₁.₅ on Si", "family": "amorphous insulators on silicon, germanium and other cubic channels", "design": {"channel": "Si", "host": "B", "guest": "Al", "share": 0.1, "nitrogen": 0}, "what": "one periodic stack of amorphous B₀.₉Al₀.₁O₁.₅ and Si(001), with two interfaces", "formula": "Al6B52O103Si88", "method": "A stack is periodic, with two abrupt interfaces on Si(001), and has no native oxide, interlayer, hydrogen or fixed charge. The insulator has just enough extra anions to take the electrons of the faces' cut bonds. The insulator was melted and quenched between the faces by the learned potential PET-MAD, with every mass set to 25 u, under restraints that keep the channel whole, its back bonds free of anions, the anions apart and the film unpolarised. Then r²SCAN relaxed it for up to about eight steps at one k-point, with the channel's inner planes held, and lined up the two sides by the potentials at their atoms. The insulator's edges are medians over 6 cells of the glass alone, which PET-MAD quenched and r²SCAN relaxed. They are from PBE0 with 1/ε∞ of exact exchange, in one snapshot of PET-MAD's zero-point and 300 K vibrations. The channel's edges are HSE06's at r²SCAN's lattice, with the valence edge raised as spin–orbit coupling raises r²SCAN's. The code is our DFT code, but for the channel's lattice and spin–orbit shift and the glass's ε∞, which are VASP's.", "check_against_measurements": {"summary": "This method failed its check, against internal photoemission from one group on 12 channels and photoemission from seven groups on silicon. Between channels, a change in the insulator's conduction edge over the channel's valence edge was 0.68 eV off (root mean square), where 0.5 was allowed and predicting no change gives 0.70. A change of insulator was 0.69 eV off for electrons, against 0.64, and 0.87 for holes, against 0.92. Without silica, both were about twice as far off as predicting no change. Against internal photoemission, the conduction edges of insulators other than silica lay 0.5 eV too low on silicon, on average, and 0.5 eV too high on germanium. Barriers for holes were 0.7 eV too high on average, and Al₂O₃'s and HfO₂'s on silicon 0.9 to 2.3 eV too high. Nine of the alloy channels weren't compared, SiGe among them. The channel's gap, which the barrier for electrons subtracts, is unchecked, as are the density, the permittivity and the bonds.", "properties": {}}, "caveats": ["The potential feels no long-range field, and it sets where the ions near the interface end up, and so the interface's dipole. Melting eight pairs again in r²SCAN moved their mean barriers by up to 0.7 eV, and the standard errors leave that out.", "A stack has a gap if r²SCAN gives it over 0.3 eV at its one k-point. The others are averaged in, and the mean is unsound if they are the majority.", "By our own rule, a cell is partly crystallised if its cations' strongest Bragg peak is over half a perfect crystal's. Glassy ones have 0.15 to 0.4 of it, and some lie between.", "The hybrid's gaps of these glasses can miss those of real films by about 2 eV either way. Silica's is 9.9 eV against a measured 8.9 (Afanas'ev and Stesmans, 2000)."], "this_stack": {"electron_barrier_ev": 2.925, "hole_barrier_ev": 5.99, "r2scan_gap_at_one_k_point_ev": 1.227}, "mean_of_all_stacks": {"electron_barrier_ev": 2.492, "hole_barrier_ev": 6.423, "percent_with_a_gap": 90.0}, "partly_crystallised": false, "strongest_bragg_peak_of_the_cations": 0.154, "mean_atom_of_the_channel_faces": {"bonds_to_insulator_anions": 2.0, "bonds_to_insulator_cations": 0.0, "bonds_along_the_face": 0.0, "share_with_under_four_bonds": 0.0}, "largest_force_left_ev_angstrom": 0.106, "quench_ps": 13.8, "structure_from_learned_potential": {"lattice_angstrom": [[10.88, 0.0, 0.0], [0.0, 10.88, 0.0], [0.0, 0.0, 35.014]], "sites_fractional": [["Si", 0.015, 0.0242, 0.3878], ["Si", 0.2241, 0.2241, 0.3887], ["Si", 0.9566, 0.4565, 0.3901], ["Si", 0.2373, 0.7492, 0.3876], ["Si", 0.5547, 0.0452, 0.3924], ["Si", 0.7521, 0.2567, 0.3789], ["Si", 0.5312, 0.5346, 0.3912], ["Si", 0.7428, 0.7369, 0.3836], ["Si", 0.1198, 0.372, 0.3518], ["Si", 0.3823, 0.1234, 0.3545], ["Si", 0.1202, 0.8784, 0.3495], ["Si", 0.3766, 0.6288, 0.3519], ["Si", 0.6176, 0.3858, 0.3483], ["Si", 0.8807, 0.1264, 0.3456], ["Si", 0.6299, 0.8857, 0.3501], ["Si", 0.878, 0.6155, 0.349], ["Si", 0.0044, 0.2534, 0.3091], ["Si", 0.2551, 0.0004, 0.3125], ["Si", 0.9998, 0.7484, 0.3112], ["Si", 0.2504, 0.5001, 0.3132], ["Si", 0.4958, 0.2509, 0.3119], ["Si", 0.753, 0.0007, 0.3093], ["Si", 0.5, 0.7552, 0.3121], ["Si", 0.7489, 0.501, 0.3094], ["Si", 0.125, 0.125, 0.2719], ["Si", 0.375, 0.375, 0.2719], ["Si", 0.125, 0.625, 0.2719], ["Si", 0.375, 0.875, 0.2719], ["Si", 0.625, 0.125, 0.2719], ["Si", 0.875, 0.375, 0.2719], ["Si", 0.625, 0.625, 0.2719], ["Si", 0.875, 0.875, 0.2719], ["Si", 0.0, 0.0, 0.233], ["Si", 0.25, 0.25, 0.233], ["Si", 0.0, 0.5, 0.233], ["Si", 0.25, 0.75, 0.233], ["Si", 0.5, 0.0, 0.233], ["Si", 0.75, 0.25, 0.233], ["Si", 0.5, 0.5, 0.233], ["Si", 0.75, 0.75, 0.233], ["Si", 0.125, 0.375, 0.1942], ["Si", 0.375, 0.125, 0.1942], ["Si", 0.125, 0.875, 0.1942], ["Si", 0.375, 0.625, 0.1942], ["Si", 0.625, 0.375, 0.1942], ["Si", 0.875, 0.125, 0.1942], ["Si", 0.625, 0.875, 0.1942], ["Si", 0.875, 0.625, 0.1942], ["Si", 0.0, 0.25, 0.1554], ["Si", 0.25, 0.0, 0.1554], ["Si", 0.0, 0.75, 0.1554], ["Si", 0.25, 0.5, 0.1554], ["Si", 0.5, 0.25, 0.1554], ["Si", 0.75, 0.0, 0.1554], ["Si", 0.5, 0.75, 0.1554], ["Si", 0.75, 0.5, 0.1554], ["Si", 0.125, 0.125, 0.1165], ["Si", 0.375, 0.375, 0.1165], ["Si", 0.125, 0.625, 0.1165], ["Si", 0.375, 0.875, 0.1165], ["Si", 0.625, 0.125, 0.1165], ["Si", 0.875, 0.375, 0.1165], ["Si", 0.625, 0.625, 0.1165], ["Si", 0.875, 0.875, 0.1165], ["Si", 0.0007, 0.998, 0.0749], ["Si", 0.2497, 0.244, 0.0777], ["Si", 0.0013, 0.4965, 0.0783], ["Si", 0.2518, 0.7494, 0.0802], ["Si", 0.5015, 0.0015, 0.0774], ["Si", 0.7468, 0.248, 0.077], ["Si", 0.5047, 0.4992, 0.0794], ["Si", 0.7573, 0.7433, 0.0762], ["Si", 0.1155, 0.3616, 0.0401], ["Si", 0.3761, 0.125, 0.0374], ["Si", 0.1373, 0.8664, 0.0382], ["Si", 0.3762, 0.6228, 0.0436], ["Si", 0.6222, 0.377, 0.0387], ["Si", 0.8649, 0.122, 0.0364], ["Si", 0.6213, 0.8658, 0.0405], ["Si", 0.89, 0.6188, 0.0356], ["Si", 0.9716, 0.2636, 0.9975], ["Si", 0.2831, 0.9694, 0.9994], ["Si", 0.0639, 0.7015, 0.9995], ["Si", 0.2519, 0.4902, 0.0095], ["Si", 0.4623, 0.2892, 0.0011], ["Si", 0.7529, 0.9714, 0.0005], ["Si", 0.4805, 0.7567, 0.0024], ["Si", 0.7717, 0.4754, 0.0001], ["O", 0.8768, 0.4017, 0.6489], ["O", 0.6307, 0.6659, 0.6745], ["O", 0.2669, 0.2231, 0.5526], ["O", 0.256, 0.6814, 0.5993], ["Al", 0.5051, 0.8942, 0.7183], ["B", 0.0027, 0.5068, 0.7371], ["B", 0.3149, 0.7242, 0.8917], ["O", 0.1893, 0.8748, 0.6698], ["Al", 0.1363, 0.1194, 0.9334], ["B", 0.8325, 0.9169, 0.4335], ["O", 0.3838, 0.6392, 0.5455], ["B", 0.3286, 0.6405, 0.6284], ["O", 0.6841, 0.3361, 0.765], ["O", 0.7023, 0.5362, 0.9633], ["O", 0.7297, 0.1243, 0.7558], ["B", 0.272, 0.2438, 0.5153], ["O", 0.0156, 0.0166, 0.7866], ["O", 0.9857, 0.3805, 0.86], ["B", 0.9363, 0.2699, 0.8731], ["O", 0.4472, 0.9673, 0.5421], ["O", 0.8733, 0.8748, 0.9961], ["O", 0.1211, 0.1216, 0.4018], ["B", 0.4017, 0.9966, 0.5782], ["B", 0.049, 0.0383, 0.7505], ["O", 0.764, 0.8329, 0.6701], ["B", 0.9136, 0.4406, 0.835], ["O", 0.3051, 0.6866, 0.6642], ["B", 0.6221, 0.9571, 0.4617], ["O", 0.0035, 0.7043, 0.883], ["O", 0.6818, 0.5172, 0.8007], ["B", 0.8118, 0.0072, 0.5967], ["O", 0.5336, 0.9891, 0.4356], ["O", 0.3355, 0.7757, 0.8558], ["O", 0.6441, 0.1791, 0.9097], ["O", 0.1618, 0.5925, 0.9866], ["B", 0.2141, 0.7564, 0.68], ["O", 0.3473, 0.242, 0.7269], ["O", 0.6325, 0.5339, 0.5696], ["O", 0.3077, 0.8333, 0.4197], ["O", 0.0476, 0.9944, 0.9085], ["B", 0.7361, 0.4069, 0.7915], ["O", 0.0266, 0.2728, 0.6774], ["B", 0.6598, 0.8298, 0.5846], ["O", 0.5971, 0.2301, 0.7132], ["B", 0.7219, 0.0218, 0.7324], ["O", 0.2693, 0.7689, 0.4832], ["O", 0.8513, 0.3512, 0.4009], ["O", 0.9756, 0.7558, 0.7988], ["O", 0.2927, 0.8889, 0.8015], ["O", 0.8397, 0.3754, 0.8119], ["O", 0.9212, 0.5756, 0.8323], ["O", 0.4998, 0.4991, 0.4353], ["B", 0.1826, 0.6936, 0.4992], ["O", 0.5667, 0.5879, 0.4945], ["O", 0.1288, 0.5126, 0.7406], ["Al", 0.0909, 0.8286, 0.9019], ["O", 0.5193, 0.4904, 0.9309], ["O", 0.0215, 0.771, 0.9581], ["B", 0.0851, 0.5989, 0.4399], ["B", 0.7968, 0.8665, 0.8681], ["O", 0.2835, 0.2905, 0.4265], ["O", 0.027, 0.1988, 0.9604], ["O", 0.2113, 0.183, 0.485], ["O", 0.7687, 0.3812, 0.5908], ["O", 0.5305, 0.2343, 0.9637], ["O", 0.8246, 0.2825, 0.891], ["B", 0.6843, 0.7555, 0.6526], ["B", 0.0565, 0.1682, 0.6958], ["O", 0.1394, 0.8746, 0.8496], ["O", 0.9397, 0.445, 0.7107], ["B", 0.8638, 0.3489, 0.6132], ["O", 0.8342, 0.0738, 0.9099], ["O", 0.2813, 0.0291, 0.5823], ["O", 0.4901, 0.7214, 0.724], ["O", 0.4781, 0.9852, 0.6082], ["B", 0.7946, 0.9548, 0.6684], ["B", 0.7642, 0.1823, 0.9042], ["O", 0.1478, 0.651, 0.41], ["O", 0.3045, 0.6315, 0.7521], ["O", 0.6571, 0.7534, 0.6147], ["B", 0.5356, 0.2193, 0.9249], ["O", 0.6424, 0.9298, 0.7397], ["B", 0.3427, 0.7678, 0.4519], ["B", 0.4083, 0.5113, 0.912], ["B", 0.9502, 0.3714, 0.6788], ["B", 0.9469, 0.6385, 0.7954], ["O", 0.9409, 0.9754, 0.4256], ["O", 0.4207, 0.5582, 0.6225], ["O", 0.7018, 0.9137, 0.8883], ["O", 0.9342, 0.5664, 0.7649], ["O", 0.5839, 0.7938, 0.5532], ["O", 0.4362, 0.1327, 0.6574], ["O", 0.232, 0.7721, 0.9158], ["Al", 0.4636, 0.2555, 0.6876], ["O", 0.0009, 0.5089, 0.4316], ["O", 0.5852, 0.4135, 0.6251], ["O", 0.9887, 0.1579, 0.8685], ["B", 0.9131, 0.8368, 0.9615], ["B", 0.4766, 0.4586, 0.6398], ["B", 0.947, 0.0475, 0.8862], ["O", 0.5919, 0.9045, 0.4954], ["O", 0.8278, 0.0124, 0.6354], ["B", 0.4688, 0.0187, 0.647], ["B", 0.3194, 0.1723, 0.7534], ["O", 0.4283, 0.4006, 0.6704], ["O", 0.1009, 0.6271, 0.4772], ["O", 0.0363, 0.1535, 0.7344], ["B", 0.326, 0.292, 0.9063], ["O", 0.5365, 0.6781, 0.9667], ["O", 0.4386, 0.2327, 0.9018], ["B", 0.6598, 0.4471, 0.5952], ["O", 0.3536, 0.3923, 0.9898], ["B", 0.6713, 0.2291, 0.7438], ["O", 0.3866, 0.8647, 0.988], ["B", 0.5994, 0.6567, 0.7112], ["B", 0.2573, 0.8485, 0.8366], ["B", 0.5849, 0.5699, 0.9531], ["O", 0.1732, 0.6839, 0.5376], ["O", 0.8704, 0.3707, 0.9854], ["O", 0.812, 0.7997, 0.4203], ["O", 0.1031, 0.9457, 0.729], ["O", 0.34, 0.3304, 0.4942], ["B", 0.759, 0.9533, 0.9234], ["O", 0.8554, 0.8621, 0.9288], ["B", 0.196, 0.6151, 0.7326], ["B", 0.3222, 0.9725, 0.775], ["O", 0.7292, 0.9305, 0.5785], ["Al", 0.539, 0.6213, 0.5422], ["O", 0.2913, 0.1004, 0.7815], ["O", 0.6549, 0.1581, 0.3996], ["O", 0.4943, 0.6092, 0.7821], ["Al", 0.01, 0.8995, 0.8183], ["O", 0.8005, 0.0226, 0.701], ["O", 0.1102, 0.0756, 0.6747], ["O", 0.2261, 0.0258, 0.9616], ["B", 0.1342, 0.9641, 0.6912], ["O", 0.8769, 0.084, 0.5744], ["O", 0.2219, 0.2279, 0.9093], ["O", 0.1491, 0.7031, 0.7094], ["O", 0.9007, 0.9443, 0.857], ["O", 0.3784, 0.948, 0.7424], ["B", 0.6113, 0.5722, 0.7739], ["O", 0.9557, 0.273, 0.5999], ["O", 0.0874, 0.1184, 0.5755], ["O", 0.6966, 0.985, 0.9572], ["B", 0.2751, 0.6672, 0.5607], ["B", 0.5389, 0.8942, 0.5298], ["O", 0.6579, 0.5881, 0.7374], ["O", 0.7448, 0.9762, 0.4539], ["B", 0.9731, 0.1618, 0.5838], ["O", 0.8037, 0.7455, 0.8566], ["O", 0.6413, 0.6361, 0.397], ["B", 0.2096, 0.1235, 0.5704], ["B", 0.5053, 0.5945, 0.4623], ["O", 0.3882, 0.6274, 0.9003], ["O", 0.4476, 0.7023, 0.4498], ["B", 0.4235, 0.6551, 0.7535], ["B", 0.2791, 0.2701, 0.4644], ["O", 0.3261, 0.4196, 0.9052], ["B", 0.9104, 0.6802, 0.861], ["O", 0.5046, 0.9266, 0.6709]]}, "structure_after_r2scan": {"lattice_angstrom": [[10.88, 0.0, 0.0], [0.0, 10.88, 0.0], [0.0, 0.0, 35.014]], "sites_fractional": [["Si", 0.0148, 0.0262, 0.3871], ["Si", 0.2217, 0.2262, 0.3873], ["Si", 0.9537, 0.4532, 0.3888], ["Si", 0.2331, 0.7473, 0.3887], ["Si", 0.5532, 0.0457, 0.3901], ["Si", 0.7502, 0.2555, 0.3778], ["Si", 0.5322, 0.5355, 0.391], ["Si", 0.7431, 0.7369, 0.3827], ["Si", 0.1175, 0.3721, 0.3507], ["Si", 0.381, 0.1253, 0.3541], ["Si", 0.1198, 0.878, 0.3501], ["Si", 0.3757, 0.63, 0.3531], ["Si", 0.6163, 0.3866, 0.3481], ["Si", 0.8798, 0.1259, 0.3451], ["Si", 0.6299, 0.8856, 0.3496], ["Si", 0.8774, 0.615, 0.3488], ["Si", 0.0032, 0.2524, 0.3084], ["Si", 0.2543, 0.0002, 0.3124], ["Si", 0.9999, 0.748, 0.311], ["Si", 0.2506, 0.5012, 0.313], ["Si", 0.496, 0.2513, 0.3114], ["Si", 0.7529, 0.0001, 0.3088], ["Si", 0.4994, 0.7542, 0.3121], ["Si", 0.7485, 0.5007, 0.3091], ["Si", 0.125, 0.125, 0.2719], ["Si", 0.375, 0.375, 0.2719], ["Si", 0.125, 0.625, 0.2719], ["Si", 0.375, 0.875, 0.2719], ["Si", 0.625, 0.125, 0.2719], ["Si", 0.875, 0.375, 0.2719], ["Si", 0.625, 0.625, 0.2719], ["Si", 0.875, 0.875, 0.2719], ["Si", 0.0, 0.0, 0.233], ["Si", 0.25, 0.25, 0.233], ["Si", 0.0, 0.5, 0.233], ["Si", 0.25, 0.75, 0.233], ["Si", 0.5, 0.0, 0.233], ["Si", 0.75, 0.25, 0.233], ["Si", 0.5, 0.5, 0.233], ["Si", 0.75, 0.75, 0.233], ["Si", 0.125, 0.375, 0.1942], ["Si", 0.375, 0.125, 0.1942], ["Si", 0.125, 0.875, 0.1942], ["Si", 0.375, 0.625, 0.1942], ["Si", 0.625, 0.375, 0.1942], ["Si", 0.875, 0.125, 0.1942], ["Si", 0.625, 0.875, 0.1942], ["Si", 0.875, 0.625, 0.1942], ["Si", 0.0, 0.25, 0.1554], ["Si", 0.25, 0.0, 0.1554], ["Si", 0.0, 0.75, 0.1554], ["Si", 0.25, 0.5, 0.1554], ["Si", 0.5, 0.25, 0.1554], ["Si", 0.75, 0.0, 0.1554], ["Si", 0.5, 0.75, 0.1554], ["Si", 0.75, 0.5, 0.1554], ["Si", 0.125, 0.125, 0.1165], ["Si", 0.375, 0.375, 0.1165], ["Si", 0.125, 0.625, 0.1165], ["Si", 0.375, 0.875, 0.1165], ["Si", 0.625, 0.125, 0.1165], ["Si", 0.875, 0.375, 0.1165], ["Si", 0.625, 0.625, 0.1165], ["Si", 0.875, 0.875, 0.1165], ["Si", 0.0002, 0.9984, 0.0751], ["Si", 0.2473, 0.2461, 0.0775], ["Si", 0.999, 0.499, 0.0781], ["Si", 0.2508, 0.7509, 0.08], ["Si", 0.4992, 0.0038, 0.0776], ["Si", 0.7457, 0.2496, 0.077], ["Si", 0.5033, 0.501, 0.0792], ["Si", 0.7561, 0.7453, 0.0761], ["Si", 0.1138, 0.3656, 0.04], ["Si", 0.3737, 0.1275, 0.0371], ["Si", 0.1361, 0.8691, 0.0378], ["Si", 0.3761, 0.6261, 0.0432], ["Si", 0.6205, 0.379, 0.0385], ["Si", 0.8671, 0.1255, 0.0367], ["Si", 0.6196, 0.8694, 0.0406], ["Si", 0.8873, 0.6218, 0.0348], ["Si", 0.9703, 0.2691, 0.9976], ["Si", 0.2814, 0.9723, 0.9991], ["Si", 0.0626, 0.7052, 0.9993], ["Si", 0.2497, 0.4949, 0.0095], ["Si", 0.4582, 0.2936, 0.0014], ["Si", 0.753, 0.9773, 0.0017], ["Si", 0.4791, 0.7622, 0.0025], ["Si", 0.7689, 0.4777, 0.9999], ["O", 0.8825, 0.4408, 0.6455], ["O", 0.6763, 0.7124, 0.677], ["O", 0.249, 0.2715, 0.5519], ["O", 0.2489, 0.6414, 0.602], ["Al", 0.5244, 0.9418, 0.7171], ["B", 0.0045, 0.5679, 0.7342], ["B", 0.3124, 0.7396, 0.8886], ["O", 0.1985, 0.9383, 0.6638], ["Al", 0.1392, 0.1296, 0.9341], ["B", 0.8322, 0.9174, 0.4318], ["O", 0.3939, 0.6517, 0.5524], ["B", 0.3397, 0.6648, 0.628], ["O", 0.6446, 0.3606, 0.7684], ["O", 0.6977, 0.5371, 0.9628], ["O", 0.7393, 0.1677, 0.7543], ["B", 0.2577, 0.2832, 0.5141], ["O", 0.0105, 0.0266, 0.7836], ["O", 0.9735, 0.3956, 0.8546], ["B", 0.9308, 0.2859, 0.8706], ["O", 0.4568, 0.9924, 0.5403], ["O", 0.8688, 0.8758, 0.9956], ["O", 0.1204, 0.1236, 0.4017], ["B", 0.412, 0.0311, 0.5754], ["B", 0.0471, 0.0622, 0.7491], ["O", 0.7913, 0.8873, 0.6649], ["B", 0.8919, 0.4597, 0.834], ["O", 0.3259, 0.7691, 0.6502], ["B", 0.6189, 0.9574, 0.4589], ["O", 0.9958, 0.7209, 0.8812], ["O", 0.6468, 0.5463, 0.8004], ["B", 0.8005, 0.0496, 0.5926], ["O", 0.5297, 0.9885, 0.4335], ["O", 0.3344, 0.7969, 0.8533], ["O", 0.6448, 0.195, 0.9103], ["O", 0.1605, 0.5972, 0.9857], ["B", 0.2246, 0.8164, 0.667], ["O", 0.3176, 0.2633, 0.7218], ["O", 0.6414, 0.5593, 0.5713], ["O", 0.2919, 0.8285, 0.4238], ["O", 0.0491, 0.0105, 0.9062], ["B", 0.7007, 0.4338, 0.794], ["O", 0.0154, 0.3208, 0.6845], ["B", 0.6634, 0.86, 0.5834], ["O", 0.5673, 0.2348, 0.7194], ["B", 0.7365, 0.0671, 0.7299], ["O", 0.2765, 0.747, 0.487], ["O", 0.8483, 0.3489, 0.4001], ["O", 0.9628, 0.7724, 0.797], ["O", 0.2944, 0.9179, 0.8002], ["O", 0.8035, 0.4015, 0.8142], ["O", 0.9038, 0.5941, 0.8316], ["O", 0.5065, 0.499, 0.436], ["B", 0.1895, 0.667, 0.5], ["O", 0.5631, 0.5973, 0.4954], ["O", 0.1233, 0.605, 0.7406], ["Al", 0.084, 0.8404, 0.903], ["O", 0.5135, 0.5047, 0.9293], ["O", 0.0201, 0.778, 0.9571], ["B", 0.0851, 0.5888, 0.439], ["B", 0.7922, 0.8872, 0.8679], ["O", 0.2747, 0.3018, 0.4249], ["O", 0.0282, 0.2083, 0.96], ["O", 0.2319, 0.1945, 0.486], ["O", 0.7705, 0.3961, 0.59], ["O", 0.5214, 0.2409, 0.9627], ["O", 0.8231, 0.2993, 0.8904], ["B", 0.7114, 0.8017, 0.6515], ["B", 0.0426, 0.2091, 0.698], ["O", 0.1351, 0.8874, 0.846], ["O", 0.9603, 0.5236, 0.7014], ["B", 0.8688, 0.3738, 0.6122], ["O", 0.8365, 0.0917, 0.9099], ["O", 0.2959, 0.0752, 0.5781], ["O", 0.5121, 0.7685, 0.7193], ["O", 0.4854, 0.0172, 0.6063], ["B", 0.7936, 0.0131, 0.6639], ["B", 0.7643, 0.1986, 0.9045], ["O", 0.1434, 0.6442, 0.4089], ["O", 0.3048, 0.7217, 0.7354], ["O", 0.6692, 0.7902, 0.6152], ["B", 0.5338, 0.2343, 0.9242], ["O", 0.6655, 0.9682, 0.7375], ["B", 0.3395, 0.7602, 0.4535], ["B", 0.404, 0.5273, 0.9101], ["B", 0.9539, 0.4259, 0.6768], ["B", 0.9346, 0.655, 0.7951], ["O", 0.9395, 0.9787, 0.4249], ["O", 0.4437, 0.5977, 0.6318], ["O", 0.7008, 0.9343, 0.8893], ["O", 0.9267, 0.5775, 0.7653], ["O", 0.5864, 0.815, 0.5537], ["O", 0.4314, 0.1687, 0.6532], ["O", 0.2274, 0.7833, 0.9126], ["Al", 0.4508, 0.2776, 0.6884], ["O", 0.9989, 0.5013, 0.4308], ["O", 0.5959, 0.4394, 0.6272], ["O", 0.9851, 0.1748, 0.8661], ["B", 0.9121, 0.8448, 0.961], ["B", 0.4918, 0.4876, 0.6438], ["B", 0.9472, 0.0657, 0.8855], ["O", 0.5882, 0.9065, 0.4933], ["O", 0.7913, 0.0778, 0.6308], ["B", 0.4774, 0.0577, 0.6443], ["B", 0.3031, 0.1974, 0.7503], ["O", 0.4403, 0.4281, 0.6737], ["O", 0.1066, 0.6104, 0.4766], ["O", 0.0296, 0.1813, 0.7362], ["B", 0.3264, 0.3081, 0.9059], ["O", 0.5383, 0.6875, 0.9663], ["O", 0.4418, 0.256, 0.8994], ["B", 0.6673, 0.4701, 0.596], ["O", 0.3506, 0.3969, 0.9892], ["B", 0.6512, 0.2538, 0.747], ["O", 0.3854, 0.8687, 0.9869], ["B", 0.6207, 0.6981, 0.7103], ["B", 0.2546, 0.8688, 0.8343], ["B", 0.5824, 0.578, 0.9528], ["O", 0.18, 0.643, 0.5382], ["O", 0.8666, 0.3729, 0.9844], ["O", 0.8155, 0.7995, 0.4189], ["O", 0.1105, 0.9813, 0.725], ["O", 0.2948, 0.3819, 0.491], ["B", 0.7615, 0.9702, 0.9242], ["O", 0.8597, 0.8794, 0.9281], ["B", 0.1924, 0.6869, 0.7209], ["B", 0.3286, 0.0008, 0.7745], ["O", 0.7284, 0.9624, 0.5748], ["Al", 0.5455, 0.6405, 0.5424], ["O", 0.2857, 0.1269, 0.7793], ["O", 0.6531, 0.1577, 0.3988], ["O", 0.469, 0.6354, 0.7714], ["Al", 0.0033, 0.9144, 0.8172], ["O", 0.8069, 0.0781, 0.6971], ["O", 0.0917, 0.1228, 0.6734], ["O", 0.2226, 0.0272, 0.961], ["B", 0.1325, 0.0128, 0.6874], ["O", 0.8824, 0.1118, 0.5713], ["O", 0.227, 0.2376, 0.9103], ["O", 0.1496, 0.7405, 0.6887], ["O", 0.8968, 0.9616, 0.856], ["O", 0.3982, 0.9823, 0.7439], ["B", 0.5896, 0.5984, 0.7701], ["O", 0.9613, 0.2947, 0.6017], ["O", 0.0927, 0.1408, 0.5771], ["O", 0.7002, 0.9992, 0.9581], ["B", 0.2769, 0.6443, 0.5633], ["B", 0.5416, 0.9109, 0.5283], ["O", 0.6561, 0.6157, 0.7369], ["O", 0.7414, 0.9744, 0.4518], ["B", 0.9781, 0.1866, 0.5833], ["O", 0.795, 0.7662, 0.8562], ["O", 0.6413, 0.6379, 0.3971], ["B", 0.2121, 0.1625, 0.5692], ["B", 0.5065, 0.5972, 0.4618], ["O", 0.3854, 0.6413, 0.8959], ["O", 0.4472, 0.7018, 0.4476], ["B", 0.4228, 0.7065, 0.743], ["B", 0.2684, 0.2929, 0.4628], ["O", 0.3201, 0.4356, 0.9042], ["B", 0.8997, 0.6994, 0.8604], ["O", 0.5266, 0.9778, 0.67]]}, "definitions": "The barrier for holes is the channel's valence edge less the insulator's, and that for electrons is the insulator's conduction edge less the channel's. By our own rule, the glass's valence edge passes over one filled level for every 20 anions, which in oxides usually puts it 0.2 to 0.7 eV under the highest, and with nitrogen can put it further. Its conduction edge passes over up to as many empty levels that are spread over fewer than ten atoms.", "run_times": ["r²SCAN and HSE06 on the channel's crystal in our DFT code (8 atoms): 26 s on 16 vCPUs (Intel Xeon).", "melt, quench and vibrations of the glass with PET-MAD, 6 runs (130 atoms): 1,109 to 1,446 s each on 4 vCPUs (Intel Xeon).", "r²SCAN relaxation of the glass in our DFT code, 6 runs (130 atoms): 233 to 2,054 s each on 16 vCPUs (AMD EPYC, Intel Xeon).", "levels of the glass in our DFT code, once with HSE06 and twice with dielectric-dependent PBE0, 6 runs (130 atoms): 219 to 491 s each on 16 vCPUs (AMD EPYC, Intel Xeon).", "melt and quench of the insulator on the channel with PET-MAD, 10 runs (249 atoms): 876 to 1,193 s each on 16 vCPUs (AMD EPYC, Intel Xeon).", "r²SCAN relaxation of the stack in our DFT code, 10 runs (249 atoms): 139 to 665 s each on 16 vCPUs (AMD EPYC, Intel Xeon)."]}